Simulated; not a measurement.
{"film": "amorphous In–Zn oxide (In:Zn = 1:2)", "defect": "an oxygen vacancy", "method": "Plane-wave PAW DFT in VASP 6.6.1, with the potentials In_d, Ga_d_GW, Zn, O and H, at 450 eV, in a periodic amorphous cell of about 72 metal atoms, made self-consistent at the one k-point (¼, ¼, ¼). Each run begins with a rough one in PBEsol, which in a charged cell gives a BRMIX warning, as it starts from neutral atoms. Every run is a single point at a structure that r²SCAN relaxed in our DFT code, in a cell that a learned potential had quenched. A defect's structure is a minimum from a search about one site. It needn't be the lowest there, nor its charge the stable one. The cell has one defect for about 100 O, and a uniform background cancels any charge. Its O are matched to the perfect film's by the least movement, which also names any vacant site, and a distance from the defect is from the nearest of that site and its H. r²SCAN and LAK are meta-GGAs, and HSE06 is a screened hybrid. A shift is a core electron's binding energy, as XPS sees it, less its element's mean in the perfect cell. An initial-state shift has no hole, and is that of the depth of r²SCAN's 1s level, for the metals too. A shift with the hole comes from the cost in total energy of taking an electron from one atom's O 1s, In 3d, Ga 2p or Zn 2p shell and out of the cell, while the valence electrons relax, without spin, and the atoms and the other core electrons are held. That cost less the 1s level's depth is set against its mean over eight O, or two atoms of that metal, drawn at random from the perfect cell, and the difference is added to the initial-state shift. A defect's cell is aligned with the perfect one on the levels of the half of the atoms that lie furthest from the defect. The atoms described are any hydroxyl's O, the nearest metal to any H on metal and, where electrons are trapped, the nearby metal or pair of metals whose spheres gain most s electrons in r²SCAN. Beside an H, those must also match the metals that hold the electrons in our DFT code. If that leaves no O or no metal, the most changed one is added, which is that within 4 Å whose 1s level the defect moves most, up or down. In, Ga and Zn count as bonded to O within 2.65, 2.35 and 2.5 Å, and to H within 2.45, 2.2 and 2.25, and H to O within 1.3.", "film's_making": "The film is modelled by 7 cubic, periodic and stoichiometric cells of 156 atoms, with no surface and no hydrogen of their own. A learned potential cooled each from a melt, at 10 K/ps from 1,900 to 700 K, at no pressure. 1 more of this film's cells was dropped for beginning to crystallise. r²SCAN relaxed the cells to zero pressure, though a cube keeps a shear stress of about 1 GPa, and aged them: it put a vacancy (neutral, and +2) or a proton at each O, or a hydride beside each metal atom, relaxed, undid that and relaxed again, and kept any form that was over 0.04 eV lower with no O–O or metal–metal bond. A wider search can still find lower ones. A sputtered or ALD film isn't made so, and its structure may differ.", "known_errors": "An initial-state shift can have the wrong sign beside a defect: in our first 450 or so defects, r²SCAN's hole added 0.4 to 1.0 eV at a hydroxyl, and took 0.3 to 1.0 eV from a metal with trapped electrons, 0.2 ± 0.1 from a hydride's metal and 0.1 ± 0.2 from an O beside a vacancy. Beside a charged defect that was alone, with no free carriers, the shifts would be roughly 0.2 eV higher for each positive charge and lower for each negative one, which can be 100% of them, and that isn't added. The few drawn atoms leave the zero of the shifts with a hole unsure by about 0.04 eV, or 8% of a shift of 0.5 eV. In five defects' cells, a cutoff of 600 eV or four k-points moved r²SCAN's shifts by at most 0.01 eV, or 2% of their mean size. Between gases, such shifts were within about 5% of those of PySCF with all electrons, though each metal had only two or three gases. No larger cell was tried, and no second code has repeated a film.", "lab_check": "Against hydroxyls' measured O 1s shifts in eight crystalline hydroxides and oxyhydroxides, r²SCAN's were 14% (0.16 eV) off on average, mostly too small, which passes our bar of 25%. LAK's and HSE06's were 12% off. In amorphous InGaZnO₄, ZnGa₂O₄ and ZnAl₂O₄, seven separations of O 1s from a metal's line, less the same in that metal's own oxide, were 92% (0.23 eV) off in r²SCAN, which misses that bar, though the sources themselves scatter by 0.1 to 0.3 eV. The shifts of metal–metal bonds in GaSe and InSe had the right sign and were 33% too small, but are too few for a test. No shift at a vacancy or a hydride was checked.", "series": "XPS shifts: oxygen vacancies in amorphous In–Zn oxide (In:Zn = 1:2)", "cell": {"name": "cell 1, site 131", "atoms_with_no_defect": "In24 Zn48 O84", "side_Å": 12.46, "film's_density_g/cm³": 6.17}, "charge": "+2", "metals_about_the_vacant_site_in_the_perfect_film": "In3Zn2", "atoms_within_4_Å_of_the_defect_or_described_below,_by_their_numbers_in_this_cell,_xyz_in_Å": "the vacant site: 0.00 0.00 0.00; O 139: -1.87 -0.29 1.03; Zn 35: -0.45 0.74 -2.00; O 83: -0.44 -1.34 -1.87; In 8: 1.73 1.46 0.68; In 23: -0.26 -0.75 2.28; O 127: 1.30 1.51 -1.39; Zn 48: -2.07 -1.04 -0.72; In 2: 1.56 -1.69 -1.26; O 91: 2.67 -0.29 -0.13; O 146: 1.32 -1.88 1.57; O 94: 0.98 0.93 2.65; O 140: -1.31 2.40 -1.24; O 131: 0.37 3.19 0.92; Zn 58: -1.74 2.81 0.71; O 151: -2.89 0.13 -2.26; Zn 68: 3.25 0.72 -1.79; In 11: 0.54 3.57 -1.24; Zn 40: 0.57 -3.65 1.16; Zn 69: -0.12 2.57 2.90; O 130: 1.01 -3.69 -0.71; O 79: 2.28 -0.85 -3.09", "atoms": [{"line": "O 1s of atom 83", "is": "the most changed O within 4 Å", "neighbours_(and_how_many_O_each_metal_has)": "Zn at 2.02 Å (4 O), Zn at 2.06 Å (4 O), Zn at 2.09 Å (4 O), In at 2.12 Å (5 O)", "from_the_defect_Å": 2.34, "in_the_perfect_film": "Zn at 1.90 Å (4 O), Zn at 2.01 Å (5 O), In at 2.10 Å (5 O)", "moved_from_there_Å": 0.35, "initial-state_shift_in_r²SCAN_eV": 0.6, "of_which_the_change_from_the_perfect_film_eV": 1.0, "shift_with_the_hole_eV": {"r²SCAN": 0.54, "LAK": 0.56, "HSE06": 0.58}}, {"line": "In 3d of atom 8", "is": "the most changed metal within 4 Å", "neighbours": "O at 2.05, 2.11, 2.15, 2.17 and 2.21 Å; nearest metal Zn at 2.99 Å", "from_the_defect_Å": 2.37, "in_the_perfect_film": "O at 2.10, 2.15, 2.17, 2.22, 2.25 and 2.26 Å; nearest metal Zn at 3.01 Å", "moved_from_there_Å": 0.16, "initial-state_shift_in_r²SCAN_eV": 0.27, "of_which_the_change_from_the_perfect_film_eV": 0.49, "shift_with_the_hole_eV": {"r²SCAN": 0.21, "LAK": 0.24, "HSE06": 0.23}}], "other_atoms_within_4_Å": {"columns": "the atom (and its neighbours), its distance from the defect in Å, its initial-state shift in r²SCAN, and the change in that from the perfect film, in eV", "rows": ["O 139 (In2Zn, was In3Zn) 2.16 0.32 0.40", "Zn 35 (4 O) 2.18 0.05 0.22", "In 23 (4 O, was 5 O) 2.41 0.34 0.35", "O 127 (In2Zn2) 2.43 -0.11 0.51", "Zn 48 (4 O, was 5 O) 2.43 0.13 0.24", "In 2 (5 O) 2.62 0.54 0.31", "O 91 (In3Zn) 2.69 0.17 0.46", "O 146 (InZn2, was In2Zn2) 2.78 0.20 0.34", "O 94 (In3Zn) 2.97 0.82 0.44", "O 140 (In2Zn2) 3.00 -0.11 0.10", "O 131 (In2Zn3) 3.34 0.17 0.15", "Zn 58 (5 O) 3.38 0.07 0.03", "O 151 (InZn3) 3.67 -0.04 0.12", "Zn 68 (5 O) 3.78 -0.07 0.35", "In 11 (6 O) 3.82 -0.23 0.15", "Zn 40 (4 O) 3.87 0.36 0.15", "Zn 69 (4 O) 3.88 0.58 0.06", "O 130 (InZn3) 3.89 0.61 0.14", "O 79 (InZn3) 3.93 0.39 0.20"]}, "initial-state_shifts_in_r²SCAN_of_the_cell's_83_O": {"mean_change_from_the_perfect_film_of_the_11_within_4_Å_eV": 0.35, "greatest_eV": {"here": 0.82, "at_the_same_sites_in_the_perfect_film": 0.64}, "number_over_+0.8_eV": {"here": 1, "at_the_same_sites_in_the_perfect_film": 0}}, "rough_addition_to_the_shifts_beside_the_defect_if_it_were_alone,_with_no_background_or_free_carriers,_as_a_point_charge_in_the_film's_calculated_static_permittivity_eV": 0.38, "mean_seconds_for_one_hole_on_16_vCPUs,_with_the_last_two_starting_from_r²SCAN's_orbitals": {"the start in PBEsol": 228, "r²SCAN": 361, "LAK": 456, "HSE06": 2006}, "run_times": ["r²SCAN ground state, with core levels and field gradients, in VASP, 2 runs (155 to 156 atoms): 585 to 653 s each on 16 vCPUs (AMD EPYC).", "single points with a core hole in r²SCAN, then LAK, then HSE06, in VASP, 2 runs (155 atoms): 3,000 to 3,107 s each on 16 vCPUs (AMD EPYC, Intel Xeon).", "LAK ground state, with core levels and field gradients, in VASP (155 atoms): 831 s on 16 vCPUs (AMD EPYC).", "HSE06 ground state, with core levels and field gradients, in VASP (155 atoms): 2,751 s on 16 vCPUs (AMD EPYC)."]}